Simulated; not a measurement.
{"material": "amorphous Ga₁₀Te₅₅S₃₅", "family": "selector and phase-change alloys", "design": {"base": "Te", "second": "S", "second_percent": 35, "third": "Ga", "third_percent": 10, "fourth": null, "fourth_percent": 0}, "nominal_atomic_percent": {"Ga": 10.0, "S": 35.0, "Te": 55.0}, "method": "One cell of this glass, which learned potentials quenched from the melt and DFT then relaxed. One cell's values scatter about the glass's. The melts were cooled under a load, which was chosen to bring six trial glasses near their measured densities. So fast a quench leaves more disorder than a real glass has, and the composition may really crystallise or unmix. VASP then calculated the cells in r²SCAN+rVV10 at one k-point, without spin. A cell counts as relaxed if no force is over 0.15 eV/Å. A learned potential proposes how the ions follow a strain or a field, and directions in which it slides are pinned. That can leave one cell's modulus a fifth too high. The moduli are Voigt's averages, an upper bound. Neighbours are counted within 0.4 Å of the sum of their covalent radii but not across four-membered rings, and their means are over the atoms. The mean bond length averages each kind of bond's median. The formation energy is from the elements' crystals and molecules, whose runs had their own cutoff and k-meshes, with no correction. The electrons' responses are plain r²SCAN's. The spectrum is of independent electrons on a finer mesh, with the empty bands raised by HSE06's shift. Tauc's line is fitted where α is 100,000 to 400,000 per cm. The index is at 1550 nm, from that spectrum alone. The index leaves out the defects' absorption, below the Tauc gap or under 0.25 eV in r²SCAN. A nearly gapless cell's index can be a fifth from the others'.", "check_against_measurements": {"summary": "Against measurements on chalcogenide films and glasses, this method's mean error, and its root-mean-square error in a change, were: density 3% low and 4% (32 cases, and 1 with no value); Young's modulus 14% low and 20% (32 cases); index 7% high and 11% (18 cases); dielectric constant κ 4% high and 24% (8 cases, and 2 with no value); Tauc gap 22% low and 29% (27 cases). Over amorphous materials of all sorts, they were 1% high and 2% for 50 bond lengths, and 1% high and 13% for 53 coordination numbers. Between like materials the Tauc gap did no better than predicting no change. There were too few cases to judge dielectric constant κ. No formation energy or thermal conductivity was compared.", "properties": {"density": {"bar": "met", "least_change_taken_as_resolved": "10%"}, "Young's modulus": {"bar": "missed, with an error in a change of 20%, against a bar of 13% and 44% for predicting no change", "least_change_taken_as_resolved": "22%"}, "refractive index": {"bar": "missed, with an error in a change of 11%, against a bar of 3.5% and 22% for predicting no change", "least_change_taken_as_resolved": "13%"}, "mean bond length": {"bar": "missed, with an error in a change of 2.7% among films, against a bar of 2% and 22% for predicting no change", "least_change_taken_as_resolved": "4%"}, "mean coordination number": {"bar": "missed, with an error in a change of 13% (15% among films), against a bar of 10% and 69% for predicting no change", "least_change_taken_as_resolved": "17%"}}, "failed": {"Tauc gap, between like materials": "an error in a change of 29%, against a bar of 9% and 24% for predicting no change"}}, "atoms_in_the_cell": {"Ga": 10, "S": 35, "Te": 55}, "density_g_per_cm3": 4.774, "youngs_modulus_gpa": 23.266, "mean_coordination": 2.4, "mean_bond_length_angstrom": 2.562, "formation_energy_ev_per_atom": -0.074, "bulk_modulus_gpa": 18.071, "shear_modulus_gpa": 9.05, "failures": [], "structure_from_the_learned_potential": {"cubic_cell_side_angstrom": 14.493, "positions_angstrom": {"Ga": [[10.424, 2.523, 14.401], [8.098, 10.772, 5.852], [8.06, 12.156, 2.454], [12.523, 8.802, 2.919], [7.453, 1.084, 1.407], [10.851, 14.184, 2.133], [13.402, 4.146, 13.417], [12.895, 7.665, 14.005], [8.829, 9.269, 9.049], [0.992, 5.299, 0.869]], "S": [[7.468, 1.905, 3.497], [13.431, 9.332, 0.933], [9.993, 11.19, 8.995], [10.094, 7.401, 9.474], [6.508, 2.408, 14.325], [14.384, 7.529, 12.29], [7.851, 1.166, 9.579], [8.531, 11.651, 0.295], [13.303, 7.084, 8.979], [4.171, 8.287, 4.207], [10.438, 4.724, 12.139], [7.552, 12.688, 6.951], [1.457, 3.63, 2.304], [4.785, 0.481, 6.667], [12.18, 1.134, 3.295], [12.368, 4.579, 11.456], [14.246, 8.351, 4.346], [13.162, 5.702, 0.697], [9.742, 3.903, 1.563], [9.447, 0.496, 0.446], [1.157, 4.516, 13.225], [10.78, 7.901, 13.15], [6.25, 13.645, 1.913], [5.083, 6.036, 11.875], [7.177, 10.575, 3.808], [12.268, 12.876, 0.959], [11.055, 10.466, 3.36], [12.682, 2.262, 14.426], [7.538, 8.989, 7.168], [2.148, 7.173, 1.489], [11.599, 7.617, 8.052], [9.397, 13.489, 3.69], [9.613, 2.841, 12.323], [14.383, 10.96, 12.423], [2.515, 3.184, 5.683]], "Te": [[4.578, 8.313, 10.166], [10.781, 3.332, 5.648], [11.588, 13.173, 5.822], [9.323, 7.771, 0.604], [5.286, 4.272, 8.156], [7.803, 14.245, 11.531], [0.352, 10.331, 6.848], [11.132, 13.995, 11.84], [10.757, 11.282, 11.506], [13.367, 12.553, 7.87], [11.158, 6.519, 3.302], [11.752, 1.54, 9.392], [6.151, 13.74, 5.277], [7.22, 5.474, 4.436], [2.293, 11.383, 8.614], [2.636, 4.963, 4.053], [2.445, 9.98, 13.184], [7.414, 9.21, 11.288], [4.963, 9.478, 14.413], [3.909, 12.47, 11.393], [5.282, 12.947, 14.185], [4.211, 11.754, 4.602], [4.316, 2.805, 0.812], [8.07, 3.397, 6.455], [7.39, 6.334, 11.574], [4.573, 10.051, 7.894], [9.334, 7.431, 5.253], [2.707, 2.306, 12.458], [5.36, 3.175, 3.603], [4.675, 6.367, 6.245], [6.538, 12.116, 10.282], [5.854, 7.606, 2.763], [7.811, 5.241, 8.752], [1.948, 0.664, 8.865], [13.811, 0.347, 12.559], [13.582, 9.066, 10.661], [10.784, 10.44, 5.771], [1.98, 7.161, 6.973], [2.695, 13.699, 0.372], [13.354, 6.172, 5.017], [11.747, 4.072, 8.091], [2.113, 6.986, 9.66], [1.49, 3.31, 9.673], [8.147, 5.266, 0.413], [4.259, 6.766, 0.369], [0.354, 12.567, 3.848], [0.411, 3.657, 6.937], [9.663, 0.296, 8.135], [0.584, 12.861, 11.078], [2.463, 13.825, 5.277], [10.898, 11.026, 0.218], [4.326, 0.759, 10.738], [1.589, 11.29, 1.054], [14.348, 0.453, 2.53], [14.277, 0.813, 6.835]]}}, "structure_relaxed_by_dft": {"cubic_cell_side_angstrom": 14.54, "positions_angstrom": {"Ga": [[10.369, 2.518, 14.517], [8.055, 10.809, 5.883], [7.937, 12.146, 2.447], [12.638, 8.804, 3.06], [7.327, 0.99, 1.437], [10.704, 14.163, 2.158], [13.333, 4.144, 13.502], [12.87, 7.707, 14.091], [8.848, 9.283, 9.061], [0.91, 5.29, 0.901]], "S": [[7.324, 1.77, 3.571], [13.342, 9.404, 0.984], [9.709, 11.323, 8.924], [10.197, 7.486, 9.577], [6.426, 2.418, 14.451], [14.468, 7.659, 12.466], [7.877, 1.301, 9.491], [8.474, 11.635, 0.285], [13.426, 7.218, 9.083], [4.074, 8.263, 4.136], [10.413, 4.819, 12.307], [7.379, 12.762, 6.869], [1.396, 3.65, 2.39], [4.607, 0.499, 6.384], [12.041, 1.046, 3.374], [12.314, 4.665, 11.546], [14.492, 8.141, 4.243], [13.139, 5.719, 0.725], [9.735, 3.849, 1.714], [9.358, 0.476, 0.464], [1.075, 4.448, 13.319], [10.718, 7.959, 13.293], [6.119, 13.574, 1.839], [5.123, 5.908, 11.878], [7.09, 10.54, 3.831], [12.151, 12.84, 1.007], [11.37, 10.598, 3.609], [12.638, 2.257, 14.52], [7.517, 8.963, 7.171], [2.101, 7.184, 1.426], [11.67, 7.616, 8.134], [9.296, 13.418, 3.724], [9.518, 2.959, 12.466], [14.371, 11.423, 12.907], [2.53, 3.241, 5.741]], "Te": [[4.817, 8.224, 10.007], [10.884, 3.512, 5.725], [11.734, 13.227, 5.991], [9.335, 7.737, 0.746], [5.345, 4.344, 8.206], [8.044, 14.519, 11.482], [0.326, 10.492, 7.014], [11.403, 14.141, 12.057], [11.054, 11.448, 11.966], [13.335, 12.56, 8.165], [11.204, 6.566, 3.364], [11.741, 1.559, 9.458], [5.977, 13.683, 5.127], [7.322, 5.522, 4.467], [2.427, 11.493, 8.669], [2.549, 5.004, 4.111], [3.27, 9.651, 12.18], [7.468, 9.156, 11.352], [4.976, 9.309, 14.393], [4.454, 12.723, 11.084], [5.361, 12.963, 13.976], [3.943, 11.68, 4.554], [4.245, 2.832, 0.874], [8.105, 3.568, 6.417], [7.428, 6.259, 11.666], [4.73, 10.175, 7.908], [9.326, 7.539, 5.266], [2.656, 2.329, 12.571], [5.344, 3.194, 3.62], [4.728, 6.435, 6.29], [7.2, 12.208, 10.205], [5.807, 7.84, 2.673], [7.863, 5.368, 8.788], [2.14, 0.643, 9.004], [14.033, 0.539, 12.586], [13.752, 9.059, 10.686], [10.734, 10.536, 5.96], [2.02, 7.202, 6.983], [2.762, 13.472, 0.157], [13.38, 6.16, 5.125], [11.792, 4.124, 8.219], [2.204, 6.988, 9.668], [1.645, 3.305, 9.81], [8.156, 5.237, 0.607], [4.199, 6.64, 0.373], [0.188, 12.464, 3.734], [0.433, 3.611, 7.023], [9.688, 0.397, 8.067], [0.722, 13.004, 11.185], [2.277, 13.887, 4.945], [10.826, 10.972, 0.291], [4.494, 0.985, 10.763], [1.661, 10.914, 14.41], [14.269, 0.471, 2.76], [14.43, 0.762, 6.993]]}}, "run_times": ["melt and quench on a learned NEP in LAMMPS, and an anneal on PET-MAD-S 1.6, 6 runs (100 atoms): 698 to 1,174 s each on 4 vCPUs (AMD EPYC, Intel Xeon).", "r²SCAN+rVV10 relaxation in VASP, 6 runs (100 atoms): 935 to 4,698 s each on 16 vCPUs (AMD EPYC, Intel Xeon).", "a step, with no result, 4 runs: 82 to 167 s each on 16 vCPUs (AMD EPYC).", "r²SCAN+rVV10 elastic constants in VASP, 5 runs (100 atoms): 883 to 2,172 s each on 16 vCPUs (AMD EPYC, Intel Xeon).", "HSE06 levels in VASP, 4 runs (100 atoms): 145 to 272 s each on 16 vCPUs (AMD EPYC).", "r²SCAN optical spectrum in VASP, 4 runs (100 atoms): 602 to 781 s each on 16 vCPUs (AMD EPYC, Intel Xeon).", "r²SCAN+rVV10 elastic constants in VASP, with no result: 232 s on 16 vCPUs (Intel Xeon)."]}